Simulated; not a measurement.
{"formula": "La2Ir", "space_group": "P-3m1", "property": "one free layer's structure and bands, and the energy to peel it off the crystal", "method": {"name": "r²SCAN+rVV10", "program": "dft", "known_error": "In our tests its exfoliation energies lay within the wide scatter of measurements for three crystals and 35% under the one measurement for a fourth, and of gapless layers only graphene has been compared, whose work function it put 0.3 eV too low."}, "notes": ["The layer's values leave out spin–orbit coupling.", "The layer was relaxed with about 14 Å of vacuum between its images, keeping its symmetry, and wasn't tested for distortions or unstable vibrations. Its cell is converged to about 0.3% by its stress, with any steps made between relaxations in fixed cells.", "The space group and the ground state are the bulk crystal's, as are the sizes of the errors in the later notes, though their warnings about the method hold for the layer too."], "caution": "Some of these results are doubtful; see the notes after them.", "values": {"exfoliation_energy_meV_per_Å2": 48.2, "exfoliation_energy_meV_per_atom": 248, "exfoliation_energy_from_a_better_stacking_meV_per_Å2": 53.2, "layer_band_gap_eV": 0.0, "layer_states_at_fermi_level_per_eV_per_atom": 0.77, "layer_work_function_eV": 2.75, "layer_magnetic_order": "none", "layer_thickness_between_outermost_nuclei_Å": 2.91, "layer_strain_when_freed_percent": 0.7, "layer_spacing_in_the_crystal_Å": 6.68, "shortest_contact_between_layers_Å": 4.43}, "structure": {"free_layer": {"layer_group_in_its_standard_setting": "p-3m1", "cell": {"a": 4.255, "b": 4.255, "gamma": 120.0}, "columns": ["element", "x", "y", "height_Å"], "atoms": [["La", 0.3333, 0.6667, -1.455], ["La", 0.6667, 0.3333, 1.455], ["Ir", 0.0, 0.0, 0.0]], "relaxed_in": "r²SCAN+rVV10"}, "bulk_crystal": {"cell": {"a": 4.227, "c": 6.684}, "sites": [["La", "2d", "1/3", "2/3", 0.223], ["Ir", "1a", 0, 0, 0]], "relaxed_in": "r²SCAN+rVV10", "starting_structure": "a calculated one from the Alexandria database"}}, "ground_state": {"method": "r²SCAN+rVV10", "program": "dft", "energy_above_hull_meV_per_atom": 53, "magnetic_order": "none"}, "notes_on_the_results": {"notes": ["Those differ slightly, which adds to the error of any difference between the runs, and can by itself fail a check.", "By an estimate from runs of rigid layers, the crystal would gain 5.0 meV/Å² by sliding its layers to another stacking.", "The shortest contact between the crystal's layers is La–La, which may be partly a chemical bond, unlike those in the van der Waals crystals of our tests.", "The remaining notes are on the crystal's structure and ground state.", "Another structure of this formula, one from Alexandria in space group Pnma, lies 26 meV per atom below the crystal."]}, "run_times": {"this_property": ["r²SCAN+rVV10 single point, 4 runs (3 atoms, 1,690 k-points): 21 to 70 s each on 4 vCPUs, summing to 2.8 min.", "r²SCAN+rVV10 single point (3 atoms, 1,690 k-points): 19 s on 16 vCPUs (AMD EPYC).", "r²SCAN+rVV10 single point, 4 runs (3 atoms, 169 k-points, cell with vacuum): from 12 s to 46 s (spin-polarised) on 4 vCPUs, summing to 2.0 min.", "r²SCAN+rVV10 relaxation in a fixed cell, 3 runs (3 atoms, 169 k-points, cell with vacuum): from 33 s (3 steps) to 95 s (4 steps) on 4 vCPUs, summing to 3.3 min.", "r²SCAN+rVV10 single point with band energies (3 atoms, 169 k-points, bands at 115 k-points, cell with vacuum): 25 s on 4 vCPUs (AMD EPYC).", "Together these used 40 vCPU-minutes."]}}